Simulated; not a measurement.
{"material": "amorphous SiO₂/largely crystalline HfO₂ with an oxide layer of 50% Mg and 50% W", "family": "dipole layers between amorphous silica and largely crystalline hafnia", "design": {"dopant": "Mg", "codopant": "W", "share": 50}, "added_cations_1e14_per_cm2": {"Mg": 3.63, "W": 3.63}, "method": "Learned potentials made this structure. NEP89 quenched the two films, and PET-MAD relaxed them, and then, with every mass set to 25 u, melted the middle of the stack at 5000 K, held it at 3200 K for 4.5 ps, cooled it to 1400 K in 9 ps and then to 100 K, and relaxed it. r²SCAN at 500 eV (PAW, Γ point, dipole correction) then relaxed it for up to 12 steps, towards 0.12 eV/Å. Atoms tagged 0 stayed where the potentials put them, and those tagged 2 moved as one body. The undoped stacks' and crystalline oxides' values were calculated beforehand in the DFT code, with the same PAW files. A threshold shift is the vacuum step of a blank, which is the same stack with a layer of HfO₂, less this stack's.", "check_against_measurements": "This method missed its check: for six elements, differences between mean shifts were 0.32 V off, where 0.25 was allowed and predicting no change gives 0.44. That supports a large change's direction, and not its size. The other quantities are unchecked. No measured shift was compared for W.", "limits": "There is no silicon channel, gate metal or fixed charge, and the layer was put at the interface by hand. The potentials have no explicit long-range electrostatics. PET-MAD's energies favour large dipoles more than r²SCAN's do, so it probably exaggerates differences between layers. The slab's free faces can set its gap. The melt's height is fixed by an assumed volume for each oxide, which the added thickness mostly repeats.", "note": "This is one small glass. Its step scatters from glass to glass by 0.6 to 1.2 V, depending on the layer, so only the mean of many is a prediction. A state's shares are as the DFT code divides it among the atoms, and another division would give other shares.", "zero_of_the_shifts": "The blank only adds HfO₂ to HfO₂, which should shift nothing, yet its vacuum step lies 0.26 ± 0.05 V from that of the stack with no layer, for an unknown cause. So the zero of these shifts is unsure by about that much, and those from the blank were mostly more negative than the measured ones. This layer's mean shift is negative from the blank and positive from the stack with no layer, so the calculation doesn't show which way it moves a threshold.", "threshold_shift_of_all_cells_V": {"mean": -0.218, "standard_error": 0.084, "cells": 128, "mean_from_the_stack_with_no_layer": 0.047}, "r2SCAN": {"vacuum_step_hafnia_less_silica_eV": -2.414, "slab_gap_eV": 2.027, "highest_filled_state_shares": {"O": 0.95, "Si": 0.05, "Hf": 0.0, "Mg": 0.0, "W": 0.0}, "lowest_empty_state_shares": {"O": 0.37, "Si": 0.0, "Hf": 0.07, "Mg": 0.0, "W": 0.55}, "threshold_shift_V": 1.062, "largest_force_left_eV_per_angstrom": 0.064, "dopants": {"Mg": {"effective_coordination_number": 4.91, "oxygen_bond_angstrom": 2.069, "share_of_its_oxygens_on_Si": 0.0, "share_of_its_oxygens_on_Hf": 0.67}, "W": {"effective_coordination_number": 4.51, "oxygen_bond_angstrom": 1.836, "share_of_its_oxygens_on_Si": 0.05, "share_of_its_oxygens_on_Hf": 0.47}}, "Si_O_Si_bridges": 48, "oxygens_on_one_Si": 1, "O_O_bonds": 0}, "structure_from_the_learned_potentials": {"cell_angstrom": [10.5, 10.5, 29.0], "elements": "O O O O Si O O Si O Si O Si O O O O O Si Si O O Si Si Si O Si O O O Si O O O Si Si O O O Si O Si O O Si O Si O O Si O O O O O Si O O O O O O Si O Si Si O O O Si O O Si O O Hf O O O O O Hf O Hf Hf O O O Hf Hf O Hf Hf O O Hf Hf O O O O O O O O O Hf O O Hf Hf O O O O O O O Hf O O O Hf Hf Hf O Hf Hf O O O Hf O O O Hf O O O Hf O Hf O Hf O Mg W W Mg O O O O O Mg O W O O O O O O W O O O O Mg", "tags": "111010101100111010101010011111110101000001110000000000011001110011110001112212122212112122222111111122121221212212112121112111222212211221112122111111111111111111111111", "positions_angstrom": [[1.164, 6.722, 9.535], [7.761, 8.41, 9.451], [9.77, 2.279, 11.806], [5.884, 2.443, 5.373], [0.636, 1.579, 11.326], [0.564, 1.267, 5.288], [7.111, 1.776, 11.861], [8.22, 1.629, 8.173], [8.411, 5.964, 9.39], [4.241, 5.253, 10.348], [4.979, 0.571, 7.138], [3.121, 4.092, 7.556], [6.56, 9.646, 11.553], [0.329, 9.163, 9.604], [1.163, 7.985, 11.805], [8.508, 2.124, 5.134], [9.097, 8.876, 11.639], [9.2, 8.319, 5.75], [1.428, 8.214, 8.871], [8.0, 7.351, 5.144], [5.693, 0.874, 9.772], [5.835, 0.018, 8.392], [7.626, 8.456, 11.073], [1.862, 1.843, 8.65], [3.276, 1.653, 5.504], [4.284, 7.908, 8.898], [8.388, 2.135, 9.665], [3.425, 4.863, 8.946], [8.142, 4.256, 11.373], [1.52, 6.531, 11.123], [0.4, 5.599, 11.98], [5.936, 4.946, 10.286], [7.012, 6.582, 7.421], [7.39, 5.527, 10.629], [3.934, 6.487, 6.043], [2.914, 8.692, 9.302], [9.583, 1.3, 7.37], [5.411, 6.386, 5.348], [4.66, 1.943, 6.323], [0.157, 7.94, 5.101], [6.974, 6.236, 5.82], [0.607, 0.048, 11.822], [3.181, 1.777, 9.611], [8.323, 2.654, 11.186], [1.915, 0.639, 7.559], [9.534, 1.0, 5.766], [1.792, 3.168, 7.688], [2.84, 7.321, 5.184], [8.152, 7.243, 8.382], [7.395, 0.229, 7.985], [2.162, 9.77, 5.298], [4.149, 7.168, 7.484], [7.429, 4.682, 5.502], [3.195, 5.057, 6.268], [1.643, 8.293, 5.681], [4.53, 1.23, 12.016], [4.665, 6.892, 10.039], [9.048, 9.944, 5.499], [7.467, 2.858, 7.415], [7.305, 6.919, 11.547], [2.317, 0.544, 14.621], [6.012, 0.69, 11.344], [4.41, 3.12, 7.412], [1.981, 0.748, 5.913], [3.496, 2.282, 11.125], [0.65, 1.738, 9.705], [5.413, 9.025, 8.669], [2.047, 2.188, 11.919], [7.337, 3.072, 5.807], [9.196, 7.953, 7.353], [1.437, 8.235, 7.278], [0.145, 9.127, 11.234], [5.765, 0.511, 14.635], [0.525, 8.485, 20.207], [2.26, 0.463, 23.471], [0.507, 6.862, 23.895], [1.018, 0.911, 16.782], [2.263, 9.71, 21.887], [2.459, 3.604, 18.067], [5.76, 9.717, 21.883], [9.259, 0.464, 23.469], [5.76, 7.19, 22.084], [9.231, 9.876, 19.728], [5.76, 0.467, 23.468], [0.552, 3.324, 20.144], [2.556, 1.104, 18.968], [5.76, 1.94, 22.078], [2.372, 4.761, 19.799], [7.511, 8.304, 22.367], [7.51, 4.422, 23.84], [5.759, 5.716, 23.472], [0.511, 3.049, 22.369], [4.011, 4.421, 23.844], [5.44, 0.883, 18.878], [7.595, 7.24, 18.159], [0.446, 1.92, 18.521], [7.043, 6.044, 16.774], [4.019, 3.272, 20.228], [9.444, 5.982, 18.033], [7.542, 0.49, 20.045], [0.51, 4.419, 23.84], [9.26, 7.185, 22.074], [5.654, 3.054, 14.639], [7.513, 6.864, 23.894], [7.548, 8.449, 20.222], [7.511, 3.054, 22.366], [2.26, 7.182, 22.081], [7.728, 3.389, 15.984], [4.009, 8.302, 22.371], [9.305, 4.7, 19.738], [7.51, 9.672, 23.842], [0.508, 9.669, 23.838], [7.487, 3.306, 20.252], [2.26, 1.932, 22.079], [7.042, 0.97, 16.801], [3.991, 8.955, 20.165], [4.008, 6.862, 23.899], [5.715, 4.686, 19.815], [9.261, 1.936, 22.08], [0.547, 3.8, 16.38], [5.821, 3.481, 18.148], [4.079, 2.221, 18.321], [4.009, 3.053, 22.369], [4.082, 1.709, 14.542], [7.404, 5.81, 19.638], [2.161, 9.842, 19.785], [2.259, 5.713, 23.472], [5.759, 4.468, 21.885], [4.009, 1.612, 23.895], [4.011, 9.671, 23.844], [7.503, 1.94, 18.638], [7.509, 1.614, 23.893], [9.257, 9.713, 21.884], [2.932, 5.85, 11.364], [5.894, 9.638, 19.758], [9.261, 4.462, 21.883], [0.51, 1.611, 23.898], [9.282, 8.502, 18.174], [0.469, 7.338, 18.44], [4.201, 1.42, 16.51], [9.26, 5.715, 23.466], [9.229, 0.863, 18.277], [0.511, 8.299, 22.366], [2.262, 4.461, 21.888], [6.008, 4.5, 16.204], [7.129, 1.834, 15.168], [2.316, 4.675, 16.335], [9.133, 4.649, 16.538], [4.066, 4.974, 16.383], [3.698, 9.276, 16.201], [1.043, 8.633, 15.387], [0.646, 5.87, 19.888], [1.686, 9.027, 17.969], [0.97, 2.134, 15.19], [4.102, 3.733, 11.193], [0.314, 5.095, 13.751], [9.41, 5.588, 14.667], [4.058, 5.791, 19.651], [8.552, 1.377, 14.324], [0.423, 0.525, 20.013], [2.729, 3.168, 15.15], [0.312, 3.37, 13.776], [2.019, 9.849, 16.089], [6.229, 8.791, 17.936], [1.755, 5.644, 14.716], [9.182, 3.316, 18.307], [1.791, 6.088, 17.442], [5.454, 10.148, 16.586]]}, "structure_after_r2SCAN": {"cell_angstrom": [10.5, 10.5, 29.0], "elements": "O O O O Si O O Si O Si O Si O O O O O Si Si O O Si Si Si O Si O O O Si O O O Si Si O O O Si O Si O O Si O Si O O Si O O O O O Si O O O O O O Si O Si Si O O O Si O O Si O O Hf O O O O O Hf O Hf Hf O O O Hf Hf O Hf Hf O O Hf Hf O O O O O O O O O Hf O O Hf Hf O O O O O O O Hf O O O Hf Hf Hf O Hf Hf O O O Hf O O O Hf O O O Hf O Hf O Hf O Mg W W Mg O O O O O Mg O W O O O O O O W O O O O Mg", "tags": "111010101100111010101010011111110101000001110000000000011001110011110001112212122212112122222111111122121221212212112121112111222212211221112122111111111111111111111111", "positions_angstrom": [[1.201, 6.701, 9.516], [7.771, 8.403, 9.457], [9.827, 2.326, 11.788], [5.884, 2.443, 5.373], [0.659, 1.548, 11.319], [0.564, 1.267, 5.288], [7.193, 1.743, 11.867], [8.22, 1.629, 8.173], [8.421, 5.959, 9.385], [4.266, 5.243, 10.331], [4.979, 0.571, 7.138], [3.121, 4.092, 7.556], [6.592, 9.625, 11.542], [0.332, 9.13, 9.613], [1.167, 7.933, 11.802], [8.508, 2.124, 5.134], [9.115, 8.814, 11.659], [9.2, 8.319, 5.75], [1.443, 8.204, 8.866], [8.0, 7.351, 5.144], [5.718, 0.884, 9.775], [5.835, 0.018, 8.392], [7.646, 8.422, 11.076], [1.862, 1.843, 8.65], [3.276, 1.653, 5.504], [4.294, 7.906, 8.895], [8.416, 2.129, 9.662], [3.421, 4.851, 8.952], [8.147, 4.25, 11.368], [1.564, 6.501, 11.095], [0.507, 5.483, 11.932], [5.949, 4.922, 10.261], [7.012, 6.582, 7.421], [7.397, 5.512, 10.612], [3.934, 6.487, 6.043], [2.922, 8.686, 9.315], [9.583, 1.3, 7.37], [5.411, 6.386, 5.348], [4.66, 1.943, 6.323], [0.157, 7.94, 5.101], [6.974, 6.236, 5.82], [0.59, 0.019, 11.825], [3.199, 1.767, 9.598], [8.372, 2.66, 11.172], [1.915, 0.639, 7.559], [9.534, 1.0, 5.766], [1.792, 3.168, 7.688], [2.84, 7.321, 5.184], [8.152, 7.243, 8.382], [7.395, 0.229, 7.985], [2.162, 9.77, 5.298], [4.149, 7.168, 7.484], [7.429, 4.682, 5.502], [3.195, 5.057, 6.268], [1.643, 8.293, 5.681], [4.619, 1.224, 12.03], [4.695, 6.883, 10.023], [9.048, 9.944, 5.499], [7.467, 2.858, 7.415], [7.297, 6.892, 11.543], [2.782, 0.33, 14.468], [6.089, 0.67, 11.325], [4.41, 3.12, 7.412], [1.981, 0.748, 5.913], [3.53, 2.257, 11.11], [0.661, 1.708, 9.705], [5.417, 9.029, 8.683], [2.093, 2.106, 11.9], [7.337, 3.072, 5.807], [9.196, 7.953, 7.353], [1.437, 8.235, 7.278], [0.152, 9.086, 11.238], [6.206, 0.313, 14.462], [1.086, 8.245, 20.058], [2.819, 0.202, 23.321], [1.067, 6.601, 23.745], [1.542, 0.69, 16.644], [2.822, 9.449, 21.737], [3.05, 3.428, 17.916], [6.32, 9.456, 21.733], [9.818, 0.203, 23.319], [6.32, 6.929, 21.934], [9.777, 9.653, 19.574], [6.319, 0.206, 23.318], [1.099, 3.089, 19.994], [3.082, 0.902, 18.846], [6.319, 1.679, 21.928], [2.96, 4.511, 19.675], [8.07, 8.043, 22.217], [8.07, 4.16, 23.69], [6.319, 5.455, 23.322], [1.071, 2.788, 22.219], [4.57, 4.16, 23.694], [5.955, 0.661, 18.774], [8.138, 7.011, 18.056], [0.977, 1.705, 18.35], [7.555, 5.77, 16.728], [4.579, 3.027, 20.089], [9.975, 5.775, 17.931], [8.079, 0.238, 19.886], [1.069, 4.158, 23.69], [9.82, 6.924, 21.924], [6.103, 2.841, 14.566], [8.072, 6.603, 23.744], [8.09, 8.201, 20.068], [8.07, 2.793, 22.216], [2.819, 6.921, 21.931], [8.243, 3.131, 15.821], [4.568, 8.041, 22.221], [9.877, 4.477, 19.6], [8.07, 9.41, 23.692], [1.068, 9.408, 23.688], [8.008, 3.036, 20.111], [2.819, 1.671, 21.929], [7.509, 0.719, 16.656], [4.532, 8.718, 20.021], [4.567, 6.601, 23.749], [6.281, 4.424, 19.663], [9.82, 1.674, 21.93], [1.084, 3.519, 16.367], [6.351, 3.238, 17.983], [4.611, 1.979, 18.148], [4.569, 2.792, 22.219], [4.531, 1.53, 14.374], [7.959, 5.564, 19.538], [2.706, 9.627, 19.635], [2.819, 5.452, 23.322], [6.319, 4.207, 21.735], [4.569, 1.351, 23.745], [4.571, 9.41, 23.694], [8.02, 1.692, 18.484], [8.068, 1.353, 23.743], [9.817, 9.452, 21.734], [2.989, 5.855, 11.364], [6.425, 9.403, 19.598], [9.82, 4.201, 21.733], [1.069, 1.35, 23.748], [9.825, 8.288, 18.025], [1.018, 7.136, 18.272], [4.636, 1.139, 16.37], [9.819, 5.454, 23.316], [9.758, 0.652, 18.132], [1.07, 8.038, 22.216], [2.822, 4.2, 21.738], [6.498, 4.282, 16.058], [7.587, 1.591, 15.024], [2.803, 4.467, 16.171], [9.607, 4.408, 16.469], [4.549, 4.76, 16.202], [4.185, 8.983, 15.976], [1.486, 8.445, 15.256], [1.248, 5.633, 19.694], [2.236, 8.826, 17.825], [1.458, 1.919, 15.044], [4.117, 3.713, 11.199], [0.652, 4.931, 13.68], [9.854, 5.473, 14.714], [4.631, 5.546, 19.509], [8.976, 1.071, 14.167], [0.958, 0.29, 19.852], [3.183, 2.965, 14.958], [0.584, 3.206, 13.774], [2.529, 9.627, 15.917], [6.758, 8.563, 17.786], [2.184, 5.4, 14.532], [9.675, 3.112, 18.176], [2.271, 5.93, 17.173], [5.929, 9.87, 16.376]]}, "run_times": ["melt and quench of 2 cells with the learned potential PET-MAD, 64 runs (168 atoms): 2,163 to 6,279 s each on 4 vCPUs (AMD EPYC, Intel Xeon).", "r²SCAN relaxation, 128 runs (168 atoms): 108 to 1,215 s each on 16 vCPUs (AMD EPYC, Intel Xeon).", "HSE06 single point, 4 runs (168 atoms): 489 to 774 s each on 16 vCPUs (AMD EPYC)."]}